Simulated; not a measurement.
{"series": "Capture at the levels of C_O–Na_i in α-quartz SiO₂", "what_changes": "the charge", "about": "These values are gathered from the members' own records, and the series may have further members that aren't given here. A pair of members is compared in the methods that have both. The methods disagree on it if two put it in opposite orders, each by more than any stated margin, and it's otherwise too close to tell if one is within that margin. Signs are counted likewise. A percentage is null where the mean size is within the margin. Agreement between methods doesn't show that they're right.", "quantities": [{"quantity": "the level above the valence band, in eV", "methods_and_checks": ["DFT, in supercells of 120 to 224 sites, with the screened hybrid HSE06, r²SCAN with 1/ε∞ of exact exchange (DD-r²SCAN), the middle-range hybrid HISS and plain r²SCAN. Each has its own band edges and its own curves, along the line between the two charges' minima. A small v is a vacancy. HSE06's levels passed their lab check, missing 55 measured ones, mostly in Si, Ge and GaN, by 0.13 eV on average (10% of the gap), while HISS's and r²SCAN's failed it. HSE06's differences within a host missed by 0.14 eV, nearly their own mean size, its only three in oxides were about 0.4 eV too shallow, and no gate oxide or silicon nitride was checked."], "members": [{"member": "(+3/+2)", "note": "Its own record has further notes. In C_O–Na_i(+3), C has left its site. In C_O–Na_i(+2), C has left its site. It's outside the gap in r²SCAN. The search for starts, in HSE06 or r²SCAN, met a state well under its own lowest C_O–Na_i(+3), at this charge or another, in which the host had rearranged further or another defect had formed. That state wasn't taken as a start.", "HSE06": 0.91, "DD-r²SCAN": 2.29, "HISS": 1.39, "r²SCAN": -0.01}, {"member": "(+2/+1)", "note": "Its own record has further notes. In C_O–Na_i(+2), C has left its site.", "HSE06": 1.51, "DD-r²SCAN": 2.76, "HISS": 2.01, "r²SCAN": 0.53}, {"member": "(0/-1)", "note": "Its own record has further notes.", "HSE06": 4.35, "HISS": 5.16, "r²SCAN": 3.54}], "agreement": {"margin": 0.03, "all methods": {"on_each_member's_sign": {"disagree": 0}, "on_each_pair's_order": {"disagree": 0}}, "HISS against HSE06": {"on_each_member's_sign": {"disagree": 0}, "on_each_pair's_order": {"disagree": 0}, "mean_difference": 0.597, "mean_absolute_difference_as_percent_of_the_mean_size": 26.4, "mean_absolute_difference_in_changes_between_members_as_percent_of_their_mean_size": 9.6}, "r²SCAN against HSE06": {"on_each_member's_sign": {"disagree": 0}, "on_each_pair's_order": {"disagree": 0}, "mean_difference": -0.903, "mean_absolute_difference_as_percent_of_the_mean_size": 40.0, "mean_absolute_difference_in_changes_between_members_as_percent_of_their_mean_size": 4.9}, "DD-r²SCAN against HSE06": {"on_each_member's_sign": {"disagree": 0}, "on_each_pair's_order": {"disagree": 0}, "mean_difference": 1.31, "mean_absolute_difference_as_percent_of_the_mean_size": 108.7, "mean_absolute_difference_in_changes_between_members_as_percent_of_their_mean_size": 21.7}}}, {"quantity": "the mean of the two charges' relaxation energies, in eV", "methods_and_checks": ["DFT, in supercells of 120 to 224 sites, with the screened hybrid HSE06, r²SCAN with 1/ε∞ of exact exchange (DD-r²SCAN), the middle-range hybrid HISS and plain r²SCAN. Each has its own band edges and its own curves, along the line between the two charges' minima. A small v is a vacancy. These missed their lab check: 20 in HSE06, mostly in GaN, were too large by 0.17 eV on average (53% of their mean), as an offset and not a factor, though changes within a host were good to 28%."], "members": [{"member": "(+3/+2)", "note": "Its own record has further notes. In C_O–Na_i(+3), C has left its site. In C_O–Na_i(+2), C has left its site.", "HSE06": 2.12, "DD-r²SCAN": 2.33, "HISS": 2.27, "r²SCAN": 1.94}, {"member": "(+2/+1)", "note": "Its own record has further notes. In C_O–Na_i(+2), C has left its site. r²SCAN's rests on an extended curve.", "HSE06": 3.47, "DD-r²SCAN": 3.82, "HISS": 3.81}, {"member": "(0/-1)", "note": "Its own record has further notes.", "HSE06": 1.22, "HISS": 1.28, "r²SCAN": 1.19}]}, {"quantity": "the classical barrier to capturing an electron, in eV, where the level is in the gap and the curves give one under 2.5", "methods_and_checks": ["DFT, in supercells of 120 to 224 sites, with the screened hybrid HSE06, r²SCAN with 1/ε∞ of exact exchange (DD-r²SCAN), the middle-range hybrid HISS and plain r²SCAN. Each has its own band edges and its own curves, along the line between the two charges' minima. A small v is a vacancy. These missed their lab check: half of 16 in HSE06 were 0.12 to 2.3 eV where the measured activation energy is under 0.09, so a high one doesn't show that the real capture is slow."], "members": [{"member": "(+3/+2)", "note": "Its own record has further notes. In C_O–Na_i(+3), C has left its site. In C_O–Na_i(+2), C has left its site. HSE06's is over 2.5."}, {"member": "(+2/+1)", "note": "Its own record has further notes. In C_O–Na_i(+2), C has left its site. HSE06's is 0.3 to 1.0, by where the extension begins. In HSE06 the range of the electron's barrier includes an extension from a point at which two orbitals seem to mix, which tends to be too high."}, {"member": "(0/-1)", "note": "Its own record has further notes."}]}, {"quantity": "the classical barrier to capturing a hole, in eV, where the level is in the gap and the curves give one under 2.5", "methods_and_checks": ["DFT, in supercells of 120 to 224 sites, with the screened hybrid HSE06, r²SCAN with 1/ε∞ of exact exchange (DD-r²SCAN), the middle-range hybrid HISS and plain r²SCAN. Each has its own band edges and its own curves, along the line between the two charges' minima. A small v is a vacancy. These missed their lab check: half of 16 in HSE06 were 0.12 to 2.3 eV where the measured activation energy is under 0.09, so a high one doesn't show that the real capture is slow."], "members": [{"member": "(+3/+2)", "note": "Its own record has further notes. In C_O–Na_i(+3), C has left its site. In C_O–Na_i(+2), C has left its site.", "DD-r²SCAN": 0.0}, {"member": "(+2/+1)", "note": "Its own record has further notes. In C_O–Na_i(+2), C has left its site."}, {"member": "(0/-1)", "note": "Its own record has further notes. HSE06's and r²SCAN's rest on an extended curve."}]}]}